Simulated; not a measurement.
{"formula": "HgInSCl", "space_group": "R3m", "property": "refractive index and optical absorption", "method": {"name": "r²SCAN+rVV10 by independent particles, moved to HSE06's gap, without excitons, local fields, phonons or spin–orbit coupling", "program": "dft", "known_error": "In our tests on 54 crystals with direct gaps over 1.2 eV, it missed the refractive index measured below the gap by 3% on average, while Abbe numbers were about a quarter too high, and absorption near the edge was often only half the measured."}, "notes": ["Local fields would lower the index and the absorption most for light polarised perpendicular to its layers. In our tests on four layered semiconductors, that index less the one within the layers was 0.2 to 0.6 too high, so a large birefringence may be half the real one, and a small one many times too small or of the wrong sign. If p, d or f levels of Hg form a band edge, spin–orbit coupling mixes them, which can shrink the spread between polarisations.", "The onsets share the error of HSE06's gap. In our tests on 150 semiconductors to which it gave 1 to 4 eV, HSE06 missed the measured gap by 0.3 eV on average, and was up to about 1 eV too narrow in ionic ones.", "Coordinates of k are in the reciprocal axes of the conventional cell.", "The remaining notes are on the crystal's structure and ground state.", "The gap in r²SCAN+rVV10 is typically 20 to 30% too narrow, by our tests."], "structure": {"cell": {"a": 3.75, "c": 26.579}, "sites": [["Hg", "3a", 0, 0, 0], ["In", "3a", 0, 0, 0.4897], ["S", "3a", 0, 0, 0.7762], ["Cl", "3a", 0, 0, 0.2199]], "relaxed_in": "r²SCAN+rVV10", "starting_structure": "a calculated one from the Alexandria database"}, "values": {"refractive_index_at_long_wavelengths": 2.44, "electronic_permittivity": 5.96, "refractive_index_at_589_nm": 2.83, "refractive_index_at_589_nm_by_polarisation": {"across c": 2.8, "along c": 2.91}, "birefringence_at_long_wavelengths": 0.067, "birefringence_at_589_nm": 0.113, "abbe_number": null, "onset_of_direct_absorption_at_1_per_μm_eV": 1.93, "onset_above_band_gap_eV": 0.41, "onset_of_direct_absorption_at_10_per_μm_eV": 2.35, "direct_absorption_at_589_nm_per_μm": 4.6, "efficiency_of_an_ideal_solar_cell_0.5_μm_thick_by_direct_absorption_percent": 17.7}, "ground_state": {"method": "r²SCAN+rVV10", "program": "dft", "energy_above_hull_meV_per_atom": 77, "magnetic_order": "none"}, "notes_on_the_results": {"notes": ["Every transition is moved up by 0.31 eV, which makes the least direct gap 1.92 eV, as in HSE06. The band gap in HSE06 is 1.52 eV, and without phonons nothing is absorbed between the two.", "The transition across r²SCAN+rVV10's least direct gap, at the zone-boundary point k = (0.5, 0, 0.5), is allowed: its Kane energy 2|p|²/m is 1.20 eV, as a mean over polarisations (0.00 across c and 3.6 along c).", "Some polarisation reaches 1 per μm at 1.92 eV, and at 2.24 eV all of them do, a spread of 0.32 eV. By axis, it is first reached at 2.24 eV across c and 1.92 eV along c.", "Up to 9 eV, the mean ε₂, smoothed by 0.1 eV, has peaks of 2.5 at 2.5 eV, 6.3 at 3.9 eV and 9.8 at 6.1 eV.", "Light of 589 nm lies above the direct gap, so the index there is the real part of a complex one, which we haven't tested and which can change fast with the wavelength. The mean index doesn't rise from 656 nm to 486, where it is 2.78 and 2.66, so it has no Abbe number.", "Sunlight (AM1.5G) offers 28.4 mA/cm² above the band gap of 1.52 eV, of which a film 500 nm thick on a mirror, with no reflection at its front, absorbs 16.0 by direct transitions. With only the radiative loss of a perfect absorber with that gap, a film's efficiency would be 17.7%. With so indirect a gap a real film also absorbs with a phonon's help, as silicon does, and could be far more efficient.", "The remaining notes are on the crystal's structure and ground state.", "The crystal's relaxation began in space group Cm with 4 atoms in the primitive cell, and ended within 0.03 Å of the higher symmetry of space group R3m."]}, "run_times": {"this_property": ["HSE06 single point with band energies (4 atoms, 147 k-points, bands at 7 k-points): 24 s on 16 vCPUs (Intel Xeon).", "r²SCAN+rVV10 single point with independent-particle optics (4 atoms, 180 k-points, 44 bands, k·p interpolation between the k-points): 46 s on 4 vCPUs (Intel Xeon).", "r²SCAN+rVV10 single point with independent-particle optics (4 atoms, 180 k-points, 1 k-point for the optics, 8 empty bands): 26 s on 4 vCPUs (Intel Xeon).", "Together these used 11 vCPU-minutes."]}}